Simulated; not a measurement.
{"formula": "Sc2Co17", "space_group": "R-3m", "property": "magnetic ground state among collinear orders", "method": {"name": "r²SCAN", "program": "dft", "known_error": "On metals of V to Ni other than oxides and halides in our tests, it told rightly whether a magnet has a net moment or is an antiferromagnet in 82 of 96, made strong magnets' net moments 14% too large on average, and gave moments to 13 of 22 that have no magnetic order. Its competing phases and elements may have used any of our builds. Put on one zero, their energies agreed within 0.13 meV per atom in nine of ten, but about one magnetic run in fifty ended in another state."}, "notes": ["The moments are spins alone, and a site's is that within a sphere whose radius is about 0.4 of its atom's shortest bond.", "A label such as Co1 counts that element's sites, in the structure's order.", "Moments that are too large can reverse the polarisation's sign, as they do in iron.", "r²SCAN puts the magnetic metals Cr, Fe and Co too low in energy beside many of their compounds, so one that has been made can seem unstable, most of all where that element is among its competing phases.", "In our tests r²SCAN made most magnetic metals' net moments too large, a few by over half. A weak moment can be several times too large, and even a large one may not be real."], "caution": "Some of these results are doubtful; see the notes after them.", "values": {"magnetic_order": "ferromagnetic", "kind_of_order_is_decided_in_this_method": true, "net_moment_μB_per_formula_unit": 28.52, "magnetisation_T": 1.45, "site_moments_μB": {"Sc": -0.41, "Co1": 1.95, "Co2": 1.88, "Co3": 1.89, "Co4": 1.89}, "spin_polarisation_at_fermi_level_percent": -63, "list_of_orders": [{"order": "parallel spins", "energy_meV_per_magnetic_atom": 0}, {"order": "spins opposed in none of the Co1–Co1 pairs at 2.27 Å, none of the Co2–Co4 pairs at 2.35 Å, none of the Co2–Co3 pairs at 2.36 Å and all of the Co1–Co2 pairs at 2.50 Å", "energy_meV_per_magnetic_atom": 104}, {"order": "spins opposed in all of the Co1–Co1 pairs at 2.27 Å, none of the Co2–Co4 pairs at 2.35 Å, half of the Co2–Co3 pairs at 2.36 Å and none of the Co1–Co2 pairs at 2.50 Å", "energy_meV_per_magnetic_atom": 230}]}, "structure": {"cell": {"a": 8.118, "c": 12.052}, "sites": [["Sc", "6c", 0, 0, 0.343], ["Co", "6c", 0, 0, 0.0944], ["Co", "9d", 0.5, 0, 0.5], ["Co", "18f", 0.3003, 0, 0], ["Co", "18h", 0.1663, 0.8337, 0.4881]], "relaxed_in": "r²SCAN", "starting_structure": "a guess, made by putting other elements into another crystal's structure, and relaxing or resizing it with learned potentials"}, "ground_state": {"method": "r²SCAN", "program": "dft", "energy_above_hull_meV_per_atom": 14}, "notes_on_the_results": {"notes": ["By their coarse meshes of k-points, the list's energies can be several meV off.", "The polarisation is averaged over about 0.1 eV, and is negative since it favours the minority spin.", "The opposed moments on Sc are too small to count in the order's name, and over 0.5 μB they would make it ferrimagnetic.", "This is the lowest state found from 15 collinear starts. The list's distances and energies, per Co, are from rougher runs with fewer k-points, on the structure relaxed from parallel spins. The list leaves out further states, from +241 up."]}}